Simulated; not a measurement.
{"material": "amorphous In₄₇Zn₃₀Ga₂₃ oxide", "nominal_atomic_percent": {"Ga": 9.79, "In": 20.0, "O": 57.45, "Zn": 12.77}, "how_its_cells_were_made": "The learned potential PET-MAD-S 1.6 cooled 6 melts of about 101 atoms (starting temperature 3400 to 3700 K) at 74 to 81 K/ps, with its pressure corrected to DFT's, to 45% of their starting temperature, and then to 300 K in a few ps. VASP, in r²SCAN+rVV10 without spin, then relaxed each glass's atoms and volume at 0 K. Springs kept the hot anions from pairing. So fast a quench leaves more disorder than a real glass has, and the composition may really crystallise or unmix.", "cell": "Number 2 of 6. One cell's values scatter about the glass's.", "atoms_in_the_cell": {"Ga": 10, "In": 20, "O": 58, "Zn": 13}, "structure": {"method": "A learned potential's quench, last relaxed in r²SCAN+rVV10 by our DFT code.", "cubic_cell_side_angstrom": 10.853, "positions_angstrom": {"Ga": [[3.19, 1.52, 4.14], [4.31, 7.28, 1.43], [9.41, 3.02, 9.56], [6.76, 3.91, 4.85], [6.22, 6.42, 9.95], [0.04, 8.17, 10.03], [8.81, 1.09, 4.64], [8.75, 6.56, 8.63], [5.63, 0.37, 5.46], [7.12, 6.69, 6.03]], "In": [[9.96, 9.08, 6.71], [9.24, 5.85, 0.69], [5.84, 2.66, 10.05], [8.94, 9.46, 1.75], [6.39, 0.83, 2.4], [2.19, 9.59, 0.97], [0.9, 9.53, 4.03], [1.31, 1.65, 9.54], [9.4, 4.05, 6.6], [0.3, 1.19, 6.6], [8.48, 3.19, 2.13], [5.58, 8.72, 7.56], [9.39, 6.51, 3.96], [1.4, 6.64, 2.34], [3.29, 2.09, 1.08], [5.58, 9.99, 10.47], [1.92, 6.74, 6.55], [3.59, 1.79, 7.22], [8.63, 10.83, 9.57], [1.45, 4.03, 4.62]], "O": [[5.71, 5.31, 5.95], [9.45, 3.87, 0.33], [1.56, 3.33, 0.2], [7.4, 3.32, 6.53], [0.49, 5.02, 6.31], [8.01, 6.89, 10.31], [5.77, 6.23, 0.92], [9.9, 2.42, 5.42], [4.89, 7.38, 3.2], [3.48, 8.03, 7.28], [2.02, 2.3, 5.7], [2.88, 6.27, 0.91], [7.28, 10.54, 0.78], [2.31, 2.81, 3.05], [2.64, 5.8, 4.79], [5.79, 4.75, 3.46], [0.11, 7.64, 3.61], [0.18, 9.99, 2.06], [7.44, 0.43, 5.91], [7.14, 6.94, 7.85], [8.7, 7.89, 5.58], [1.85, 0.68, 0.51], [4.28, 3.75, 0.31], [1.77, 8.74, 9.98], [8.04, 7.93, 2.86], [10.74, 2.78, 8.17], [2.67, 3.05, 8.64], [2.17, 5.87, 8.65], [4.3, 1.12, 2.59], [10.18, 1.34, 10.35], [7.85, 2.01, 9.23], [8.24, 5.32, 5.2], [6.06, 8.13, 5.6], [4.3, 9.1, 1.01], [4.61, 10.55, 6.86], [8.26, 10.75, 3.3], [9.18, 4.79, 8.55], [1.94, 0.45, 7.78], [9.6, 9.31, 10.63], [4.65, 0.98, 10.53], [6.79, 10.03, 8.77], [6.68, 2.68, 1.21], [10.32, 10.66, 5.14], [5.06, 7.84, 9.53], [10.18, 2.14, 2.57], [8.35, 5.3, 2.45], [2.44, 8.52, 2.75], [0.08, 6.94, 0.59], [6.13, 4.71, 9.36], [4.67, 1.95, 5.27], [10.22, 7.62, 8.37], [9.83, 10.76, 7.84], [5.73, 10.23, 3.91], [7.47, 2.42, 3.86], [5.41, 2.39, 7.99], [0.32, 4.96, 3.05], [2.72, 10.56, 4.59], [1.09, 8.63, 6.1]], "Zn": [[1.29, 4.23, 7.98], [3.1, 7.54, 9.19], [10.8, 0.89, 1.29], [4.11, 9.25, 3.55], [5.93, 4.27, 7.55], [7.37, 9.13, 4.41], [7.15, 1.58, 7.44], [0.62, 3.44, 1.83], [2.71, 9.77, 6.67], [4.51, 5.96, 4.53], [6.69, 6.54, 2.66], [5.45, 4.26, 1.68], [2.76, 4.73, 10.32]]}}, "density": {"method": "The volume that VASP's r²SCAN+rVV10 gave after the learned potential's quench.", "known_error": "It was 4% from the measured density (root mean square) in 45 oxide glasses and dense films.", "g_per_cm3": 6.2}, "thermal_conductivity": {"method": "Calculated by the harmonic theory of Allen and Feldman, in r²SCAN+rVV10 without spin, by our plane-wave PAW DFT code. That relaxed the cell's atoms again at its volume, to 0.003 eV/Å, and found its force constants by perturbation theory, at 500 eV and Γ. They were interpolated to 4×4×4 wavevectors, with the long-ranged forces of the Born charges. A mode's diffusivity sums its couplings to the others by the heat flux, and we gave that sum's delta function a Gaussian's standard deviation of 0.98 meV, which is four spacings of the lower half of the modes. The modes have Bose–Einstein statistics, and the structure is frozen at every temperature. Anharmonicity, the long free paths of sound waves, any electrons' heat and a film's interfaces are left out.", "known_error": "It usually reads low, and it failed its check on films. For about 55 bulk oxide glasses at room temperature, it gave a median 0.8 of the measured value, and 0.65 to 1.1 for eight in ten. About a quarter of those were measured as diffusivities, which we multiplied by our own heat capacities. For 19 oxide and nitride films the median was 0.8 too, but that range was 0.5 to 1.6, and it predicted the changes between one laboratory's films no better than assuming none. In–Zn and In–Ga–Zn oxides read 0.45 to 0.75, and no oxide of Hf or Zr could be checked. Other temperatures are nearly unchecked, and the cold values can be much lower still, as Si₃N₄'s was at 100 K.", "at_300_k_w_per_m_k": 0.787, "along_x_y_and_z_at_300_k_w_per_m_k": [0.798, 0.752, 0.811], "by_temperature_w_per_m_k": {"100 K": 0.448, "150 K": 0.586, "200 K": 0.68, "250 K": 0.744, "300 K": 0.787, "400 K": 0.84, "500 K": 0.868, "600 K": 0.884}}, "dielectric_response": {"method": "Perturbation theory in r²SCAN+rVV10 by our DFT code, on a shifted 2×2×2 mesh, with the ions' part from the harmonic modes at Γ. One soft mode can dominate that part in a cell.", "known_error": "These weren't themselves checked against measurements. In 356 oxide cells both constants were a median 2% above those of a method in VASP, whose static constant erred by about 25% against measured oxides. That one was 1.6 to 1.8 times too high for five of nine films with much La or Zr, and only 0.4 to 0.6 of the four highest measured constants, those of Nb₂O₅, SrTa₂O₆, LaLuO₃ and a bismuth borate.", "electronic_dielectric_constant": 4.24, "static_dielectric_constant": 13.4, "mean_born_charges_e": {"Ga": 2.95, "In": 3.21, "O": -2.09, "Zn": 2.14}}, "run_times": ["r²SCAN+rVV10 relaxation, perturbation theory with a field and Allen–Feldman sums in our DFT code (101 atoms): 639 s on 16 vCPUs (AMD EPYC)."]}